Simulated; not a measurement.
{"formula": "PtZr6Cl15", "space_group": "Im-3m", "property": "band gap", "method": {"name": "HSE06, without phonons or spin–orbit coupling", "program": "dft", "known_error": "In our tests HSE06 left no gap in two magnets that are measured to have one of about 1 eV or more."}, "notes": ["The calculation keeps the crystal's symmetry, so it could miss a gap that needs orbitals or charges to order, or atoms to pair.", "The remaining notes are on the crystal's structure and ground state.", "Without a U, r²SCAN+rVV10 can turn an insulating oxide or halide with moments into a metal.", "r²SCAN+rVV10 can give a metal moments that are too large, or that the real one lacks, and can choose the wrong order."], "caution": "The crystal's structure or ground state is in some doubt; see the notes after the results.", "values": {"band_gap_eV": 0.0}, "structure": {"cell": {"a": 10.317}, "sites": [["Pt", "2a", 0, 0, 0], ["Zr", "12e", 0.2503, 0, 0], ["Cl", "6b", 0, 0.5, 0.5], ["Cl", "24h", 0, 0.2484, 0.2484]], "relaxed_in": "r²SCAN+rVV10", "starting_structure": "a guess, made by putting other elements into another crystal's structure, and relaxing or resizing it with learned potentials"}, "ground_state": {"method": "r²SCAN+rVV10", "program": "dft", "energy_above_hull_meV_per_atom": 6, "band_gap_eV": 0.0, "band_gap_with_spin_orbit_eV": 0.0, "magnetic_order": "ferromagnetic", "kind_of_order_is_decided_in_this_method": false}, "notes_on_the_results": {"notes": ["It isn't counted as a half-metal in HSE06: the minority spin has a gap of 1.73 eV, but the Fermi level lies at or beyond its upper edge.", "The remaining notes are on the crystal's structure and ground state.", "The magnetic order is undecided, since the lowest states are too close to rank with confidence.", "The ground state's Fermi level lies about 0.1 eV above a gap of about 1.1 eV, with 1 electron between them for every 22 atoms."]}, "run_times": {"this_property": ["HSE06 single point with band energies (22 atoms, 3×3×3 k-mesh, bands at 6 k-points, spin-polarised): 1.7 min on 16 vCPUs (Intel Xeon).", "PBEsol+U single point (22 atoms, 2×2×2 k-mesh, spin-polarised): 13 s on 4 vCPUs (Intel Xeon).", "HSE06 single point (22 atoms, 3×3×3 k-mesh, spin-polarised): 89 s on 16 vCPUs (Intel Xeon).", "Together these used 52 vCPU-minutes."]}}